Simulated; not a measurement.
{"formula": "ZnNiTiO4", "space_group": "Imma", "property": "infrared spectrum", "method": {"name": "r²SCAN+U (U = 2.4 eV on Ni and 1.4 eV on Ti), from the harmonic vibrations at Γ and the Born charges, with those charges from Berry phases, and with the electronic permittivity in HSE06", "program": "dft", "known_error": "In our tests of r²SCAN on 200 measured infrared and Raman lines of 41 crystals, half of the frequencies were within 1.6% and nine in ten within 7%, soft ones worst, but no intensity was compared with a measurement; none of those tests was on a magnet."}, "notes": ["In our tests HSE06's electronic permittivity was 5% below the measured one in MnO, and 7 to 25% below PBEsol+U's in four oxides.", "By symmetry, the optical modes are 5Ag + 2B1g + 4B2g + 4B3g, seen in Raman spectra alone; 8B1u + 6B2u + 6B3u, seen in infrared spectra alone; and 4Au, seen in neither.", "Only a few kinds of bond are examined in naming a mode's motion, so it may also stretch others.", "The lines are at their harmonic, transverse frequencies. Stability away from Γ wasn't calculated. Intensities are areas, averaged over directions and for a mole of the formula as it's written. A relative one has the largest as 100, and is null where symmetry forbids the line. Brackets give the direction of the field that is absorbed. Only the main shares of the kinetic energy are given.", "The remaining notes are on the crystal's structure and ground state.", "In our tests on oxides of divalent Mn or Ni, the gap in r²SCAN with a U was mostly too narrow, by up to 1.8 eV.", "r²SCAN+U can choose the wrong magnetic order, or give one to a crystal that really has none."], "values": {"infrared_active_lines": 20, "strongest_line_cm-1": 272, "its_intensity_km_per_mol": 1773, "total_intensity_km_per_mol": 6725, "highest_polar_longitudinal_frequency_cm-1": 756, "lines": [{"frequency_cm-1": 84, "symmetry": "Au", "relative_intensity": null, "raman_active": false, "kinetic_energy": "Ti 96%"}, {"frequency_cm-1": 87, "symmetry": "B2u (∥ b)", "relative_intensity": 41, "raman_active": false, "kinetic_energy": "Ti 77%"}, {"frequency_cm-1": 136, "symmetry": "B3u (∥ a)", "relative_intensity": 6, "raman_active": false, "kinetic_energy": "Ni 44%, Zn 37%"}, {"frequency_cm-1": 138, "symmetry": "B2u (∥ b)", "relative_intensity": 0, "raman_active": false, "kinetic_energy": "Ti 41%, Zn 35%, Ni 18%"}, {"frequency_cm-1": 156, "symmetry": "B3u (∥ a)", "relative_intensity": 0, "raman_active": false, "kinetic_energy": "Ni 68%"}, {"frequency_cm-1": 174, "symmetry": "B1u (∥ c)", "relative_intensity": 4, "raman_active": false, "kinetic_energy": "Zn 57%, Ni 27%"}, {"frequency_cm-1": 174, "symmetry": "Ag", "relative_intensity": null, "raman_active": true, "kinetic_energy": "Zn 91%"}, {"frequency_cm-1": 175, "symmetry": "B2g", "relative_intensity": null, "raman_active": true, "kinetic_energy": "Zn 95%"}, {"frequency_cm-1": 176, "symmetry": "B3g", "relative_intensity": null, "raman_active": true, "kinetic_energy": "Zn 92%"}, {"frequency_cm-1": 190, "symmetry": "Au", "relative_intensity": null, "raman_active": false, "kinetic_energy": "Ni 77%, O 19%"}, {"frequency_cm-1": 215, "symmetry": "B1u (∥ c)", "relative_intensity": 2, "raman_active": false, "kinetic_energy": "Ni 75%, Ti 21%"}, {"frequency_cm-1": 272, "symmetry": "B2u (∥ b)", "relative_intensity": 100, "raman_active": false, "kinetic_energy": "O 78%", "motion": "stretches Ti–O"}, {"frequency_cm-1": 290, "symmetry": "B3u (∥ a)", "relative_intensity": 11, "raman_active": false, "kinetic_energy": "Ni 34%, O 31%, Ti 19%"}, {"frequency_cm-1": 317, "symmetry": "B2g", "relative_intensity": null, "raman_active": true, "kinetic_energy": "O 97%"}, {"frequency_cm-1": 320, "symmetry": "B1u (∥ c)", "relative_intensity": 37, "raman_active": false, "kinetic_energy": "Ni 54%, O 33%"}, {"frequency_cm-1": 331, "symmetry": "B2u (∥ b)", "relative_intensity": 2, "raman_active": false, "kinetic_energy": "Ni 33%, Ti 28%, O 26%"}, {"frequency_cm-1": 344, "symmetry": "B1g", "relative_intensity": null, "raman_active": true, "kinetic_energy": "O 100%"}, {"frequency_cm-1": 355, "symmetry": "Au", "relative_intensity": null, "raman_active": false, "kinetic_energy": "O 83%, Ni 17%"}, {"frequency_cm-1": 363, "symmetry": "Ag", "relative_intensity": null, "raman_active": true, "kinetic_energy": "O 94%"}, {"frequency_cm-1": 377, "symmetry": "B3u (∥ a)", "relative_intensity": 2, "raman_active": false, "kinetic_energy": "O 76%, Ti 16%"}, {"frequency_cm-1": 389, "symmetry": "B3g", "relative_intensity": null, "raman_active": true, "kinetic_energy": "O 98%"}, {"frequency_cm-1": 396, "symmetry": "B3u (∥ a)", "relative_intensity": 31, "raman_active": false, "kinetic_energy": "O 68%, Ni 24%"}, {"frequency_cm-1": 397, "symmetry": "B1u (∥ c)", "relative_intensity": 47, "raman_active": false, "kinetic_energy": "O 45%, Ti 45%"}, {"frequency_cm-1": 400, "symmetry": "B1g", "relative_intensity": null, "raman_active": true, "kinetic_energy": "O 100%", "motion": "stretches Ti–O"}, {"frequency_cm-1": 408, "symmetry": "B2u (∥ b)", "relative_intensity": 6, "raman_active": false, "kinetic_energy": "O 75%, Ti 17%", "motion": "stretches Ti–O"}, {"frequency_cm-1": 455, "symmetry": "B1u (∥ c)", "relative_intensity": 2, "raman_active": false, "kinetic_energy": "Ti 73%, O 19%"}, {"frequency_cm-1": 456, "symmetry": "B2g", "relative_intensity": null, "raman_active": true, "kinetic_energy": "O 98%"}, {"frequency_cm-1": 467, "symmetry": "Au", "relative_intensity": null, "raman_active": false, "kinetic_energy": "O 98%"}, {"frequency_cm-1": 478, "symmetry": "B1u (∥ c)", "relative_intensity": 6, "raman_active": false, "kinetic_energy": "O 90%"}, {"frequency_cm-1": 483, "symmetry": "B3g", "relative_intensity": null, "raman_active": true, "kinetic_energy": "O 95%", "motion": "stretches Zn–O and Ti–O"}, {"frequency_cm-1": 505, "symmetry": "Ag", "relative_intensity": null, "raman_active": true, "kinetic_energy": "O 99%", "motion": "stretches Ti–O and Zn–O"}, {"frequency_cm-1": 516, "symmetry": "B3u (∥ a)", "relative_intensity": 38, "raman_active": false, "kinetic_energy": "O 72%, Ti 24%", "motion": "stretches Ti–O and Zn–O"}, {"frequency_cm-1": 538, "symmetry": "B1u (∥ c)", "relative_intensity": 34, "raman_active": false, "kinetic_energy": "O 81%", "motion": "stretches Ti–O and Zn–O"}, {"frequency_cm-1": 541, "symmetry": "B2g", "relative_intensity": null, "raman_active": true, "kinetic_energy": "O 99%"}, {"frequency_cm-1": 565, "symmetry": "B2u (∥ b)", "relative_intensity": 3, "raman_active": false, "kinetic_energy": "O 82%", "motion": "stretches Ti–O and Zn–O"}, {"frequency_cm-1": 576, "symmetry": "Ag", "relative_intensity": null, "raman_active": true, "kinetic_energy": "O 99%"}, {"frequency_cm-1": 650, "symmetry": "B1u (∥ c)", "relative_intensity": 8, "raman_active": false, "kinetic_energy": "O 91%", "motion": "stretches Ti–O and Zn–O"}, {"frequency_cm-1": 652, "symmetry": "B3g", "relative_intensity": null, "raman_active": true, "kinetic_energy": "O 99%", "motion": "stretches Ti–O"}, {"frequency_cm-1": 696, "symmetry": "Ag", "relative_intensity": null, "raman_active": true, "kinetic_energy": "O 100%", "motion": "stretches Zn–O and Ti–O"}]}, "structure": {"cell": {"a": 5.895, "b": 5.98, "c": 8.424}, "sites": [["Zn", "4e", 0, 0.25, 0.6353], ["Ni", "4c", 0.25, 0.25, 0.25], ["Ti", "4a", 0, 0, 0], ["O", "8h", 0, 0.0142, 0.2296], ["O", "8i", 0.224, 0.25, 0.0005]], "relaxed_in": "r²SCAN+U (U = 2.4 eV on Ni and 1.4 eV on Ti)", "starting_structure": "a calculated one from the Alexandria database"}, "ground_state": {"method": "r²SCAN+U", "program": "dft", "energy_above_hull_meV_per_atom": 18, "magnetic_order": "antiferromagnetic"}, "notes_on_the_results": {"notes": ["The Born charges, as means over directions and each element's atoms, are 2.40 for Zn, 1.86 for Ni, 5.31 for Ti and −2.39 for O. A line's dipole needn't follow from the mean Born charges, since their principal values run from 1.08 to 2.71 for Ni, from 3.70 to 6.69 for Ti and from −3.13 to −1.63 for O.", "The remaining notes are on the crystal's structure and ground state.", "The crystal lies 18 meV per atom above another structure of this formula, one built by analogy with a form of ZnNiGeO₄, in space group P4_122."]}, "run_times": {"this_property": ["r²SCAN+U finite-difference Γ-point phonons with their ground state (28 atoms, 72 k-points, spin-polarised): 10 min on 16 vCPUs (AMD EPYC).", "r²SCAN+U single point with Berry-phase polarisation, 16 runs (28 atoms, 100 k-points, spin-polarised): 20 to 55 s each on 16 vCPUs, summing to 11 min.", "HSE06 single point (28 atoms, 3×3×3 k-mesh, spin-polarised): 67 s on 16 vCPUs (AMD EPYC).", "HSE06 DFPT permittivity and Born charges with their ground state (28 atoms, 3×3×3 k-mesh, further k-points of its own for the field's response, spin-polarised): 8.1 min on 32 vCPUs (AMD EPYC).", "Together these used 10 vCPU-hours."]}}